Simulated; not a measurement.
{"formula": "MgZn2TeO6", "space_group": "C2/c", "property": "refractive index and optical absorption", "method": {"name": "r²SCAN by independent particles, moved to HSE06's gap, without excitons, local fields, phonons or spin–orbit coupling", "program": "dft", "known_error": "In our tests on 54 crystals with direct gaps over 1.2 eV, it missed the refractive index measured below the gap by 3% on average, while Abbe numbers were about a quarter too high, and absorption near the edge was often only half the measured."}, "notes": ["If p, d or f levels of Te form a band edge, spin–orbit coupling mixes them, which can brighten a weak or forbidden transition, though not one that parity forbids, and can shrink the spread between polarisations.", "The onsets share the error of HSE06's gap. In our tests on 31 oxides and halides of Zn, Cd, Ga, In, Ge, Sn or Sb, HSE06's gap was nearly always narrower than the measured one, by 0.55 eV on average.", "The remaining notes are on the crystal's structure and ground state.", "The gap of an oxide of Zn, Cd, In or tetravalent Sn in r²SCAN is often half the real one."], "caution": "The crystal's structure or ground state is in some doubt; see the notes after the results.", "structure": {"cell": {"a": 10.676, "b": 8.865, "c": 5.637, "beta": 110.11}, "sites": [["Mg", "4e", 0, 0.0944, 0.25], ["Zn", "8f", 0.2052, 0.4227, 0.1463], ["Te", "4e", 0, 0.7435, 0.25], ["O", "8f", 0.0877, 0.2493, 0.1061], ["O", "8f", 0.1054, 0.089, 0.6781], ["O", "8f", 0.1362, 0.4029, 0.7661]], "relaxed_in": "r²SCAN", "starting_structure": "a calculated one from the Alexandria database"}, "values": {"refractive_index_at_long_wavelengths": 1.81, "electronic_permittivity": 3.27, "refractive_index_at_589_nm": 1.84, "refractive_index_at_589_nm_by_polarisation": {"at 17° from c": 1.81, "along b": 1.84, "at 37° from a": 1.87}, "birefringence_at_long_wavelengths": 0.052, "birefringence_at_589_nm": 0.056, "abbe_number": 32, "onset_of_direct_absorption_at_1_per_μm_eV": 3.91, "onset_above_band_gap_eV": 0.28, "onset_of_direct_absorption_at_10_per_μm_eV": 4.83, "direct_absorption_at_589_nm_per_μm": 0, "efficiency_of_an_ideal_solar_cell_0.5_μm_thick_by_direct_absorption_percent": 0.1}, "ground_state": {"method": "r²SCAN", "program": "dft", "energy_above_hull_meV_per_atom": 89, "magnetic_order": "none"}, "notes_on_the_results": {"notes": ["Every transition is moved up by 1.23 eV, which makes the least direct gap 3.83 eV, as in HSE06. The band gap in HSE06 is 3.64 eV, and without phonons nothing is absorbed between the two.", "The transition across r²SCAN's least direct gap, at Γ, is weak: its Kane energy 2|p|²/m is 0.93 eV, as a mean over polarisations. That is summed over the 2 transitions within about 0.03 eV of the lowest. The first transition at that point whose mean Kane energy is 1 eV or more lies 0.16 eV higher.", "Some polarisation reaches 1 per μm at 3.85 eV, and at 4.07 eV all of them do, a spread of 0.22 eV. The first polarisation lies at 10° from a and the last nearly perpendicular to the ab plane, 83° apart.", "Up to 11 eV, the mean ε₂, smoothed by 0.1 eV, has a peak of 1.4 at 6.1 eV.", "The remaining notes are on the crystal's structure and ground state.", "The crystal lies 89 meV per atom above another structure of this formula, one built by analogy with a form of Zn₂CoTeO₆, in space group C2/c too but with its atoms arranged differently."]}, "run_times": {"this_property": ["HSE06 single point with band energies (20 atoms, 36 k-points, bands at 5 k-points): 22 s on 16 vCPUs (AMD EPYC).", "r²SCAN single point with independent-particle optics (20 atoms, 75 k-points, 142 bands, k·p interpolation between the k-points): 73 s on 4 vCPUs (AMD EPYC).", "r²SCAN single point with independent-particle optics (20 atoms, 75 k-points, 1 k-point for the optics, 31 empty bands): 28 s on 4 vCPUs (AMD EPYC).", "Together these used 13 vCPU-minutes."]}}